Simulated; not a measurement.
{"formula": "BiPS4", "space_group": "Ibca", "property": "refractive index and optical absorption", "method": {"name": "r²SCAN+rVV10 by independent particles, moved to HSE06's gap, without excitons, local fields, phonons or spin–orbit coupling", "program": "dft", "known_error": "In our tests on 54 crystals with direct gaps over 1.2 eV, it missed the refractive index measured below the gap by 3% on average, while Abbe numbers were about a quarter too high, and absorption near the edge was often only half the measured."}, "notes": ["If p, d or f levels of Bi form a band edge, spin–orbit coupling mixes them, which can brighten a weak or forbidden transition, though not one that parity forbids, and can shrink the spread between polarisations.", "The onsets share the error of HSE06's gap. In our tests on 56 compounds of Tl, Pb or Bi, HSE06 without spin–orbit coupling missed the measured gap by 0.5 eV on average, and was usually too wide.", "Coordinates of k are in the reciprocal axes of the conventional cell.", "The remaining notes are on the crystal's structure and ground state.", "Without spin–orbit coupling, the gap in r²SCAN+rVV10 of a compound of Pb, Bi or Po can be far wider than the real one, as it is in PbTe and Bi₂Te₃.", "With spin–orbit coupling a gap in r²SCAN+rVV10 is usually too narrow, so it needn't be nearer the real one than the gap without."], "caution": "Some of these results are doubtful; see the notes after them.", "values": {"refractive_index_at_long_wavelengths": 2.77, "electronic_permittivity": 7.65, "refractive_index_at_589_nm": 3.06, "refractive_index_at_589_nm_by_polarisation": {"along a": 3.07, "along b": 3.09, "along c": 3.02}, "birefringence_at_long_wavelengths": 0.028, "birefringence_at_589_nm": 0.062, "abbe_number": null, "onset_of_direct_absorption_at_1_per_μm_eV": 2.45, "onset_above_band_gap_eV": 0.16, "onset_of_direct_absorption_at_10_per_μm_eV": 3.02, "direct_absorption_at_589_nm_per_μm": 0, "efficiency_of_an_ideal_solar_cell_0.5_μm_thick_by_direct_absorption_percent": 13.1}, "structure": {"cell": {"a": 11.058, "b": 10.6, "c": 19.535}, "sites": [["Bi", "8e", 0, 0.25, 0.1059], ["Bi", "8e", 0, 0.25, 0.3624], ["P", "8c", 0.0366, 0, 0.25], ["P", "8d", 0.25, 0.2814, 0], ["S", "16f", 0.0707, 0.0046, 0.6646], ["S", "16f", 0.0958, 0.1108, 0.4964], ["S", "16f", 0.1409, 0.1584, 0.2578], ["S", "16f", 0.2404, 0.1738, 0.0864]], "relaxed_in": "r²SCAN+rVV10", "starting_structure": "a measured one from the Crystallography Open Database"}, "ground_state": {"method": "r²SCAN+rVV10", "program": "dft", "energy_above_hull_meV_per_atom": 0, "magnetic_order": "none"}, "notes_on_the_results": {"notes": ["Every transition is moved up by 0.49 eV, which makes the least direct gap 2.29 eV, as in HSE06. That is also its band gap.", "The transition across r²SCAN+rVV10's least direct gap, at the zone-boundary point k = (0, 0, 1), is weak: its Kane energy 2|p|²/m is 0.24 eV, as a mean over polarisations (0.00 along a, 0.72 along b and 0.00 along c). That is summed over the 2 transitions within about 0.03 eV of the lowest. The first transition at that point whose mean Kane energy is 1 eV or more lies 0.55 eV higher.", "Some polarisation reaches 1 per μm at 2.39 eV, and at 2.63 eV all of them do, a spread of 0.25 eV. By axis, it is first reached at 2.63 eV along a, 2.43 eV along b and 2.39 eV along c.", "Up to 9 eV, the mean ε₂, smoothed, has a peak of 12 at 4.5 eV.", "The mean index rises by 0.3225 from 656 to 486 nm, for an Abbe number of 6.4, which doesn't count, since the crystal absorbs at or near those wavelengths.", "Sunlight (AM1.5G) offers 9.2 mA/cm² above the band gap of 2.29 eV, of which a film 500 nm thick on a mirror, with no reflection at its front, absorbs 7.2. With only the radiative loss of a perfect absorber with that gap, a film's efficiency would be 13.1%.", "Spin–orbit coupling, which is left out, narrows the least direct gap by 0.42 eV, and may move the onsets by as much. The absorption at 589 nm could then be much stronger. A solar cell's efficiency could be far from this one.", "The remaining notes are on the crystal's structure and ground state.", "An estimate puts this formula's other structure higher. It rests on a stored DFT result in the DFT code's r²SCAN+D4, shifted by a fit to the scale of the DFT code's r²SCAN+rVV10. Only the shift depends on a structure that a learned potential relaxed.", "The ground state's band edges weren't searched for again with spin–orbit coupling, so its gap with that may be too wide."]}, "run_times": {"this_property": ["HSE06 single point with band energies (48 atoms, 9 k-points, bands at 6 k-points): 80 s on 32 vCPUs (AMD EPYC).", "r²SCAN+rVV10 single point with independent-particle optics, 2 runs (48 atoms, 16 k-points): 57 s (1 k-point for the optics, 81 empty bands) and 12 min (209 empty bands) on 16 vCPUs (AMD EPYC).", "Together these used 4.0 vCPU-hours."]}}